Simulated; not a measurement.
{"material": "amorphous Ta₂O₅ on 4H-SiC", "family": "amorphous insulators on GaN and silicon carbide", "design": {"channel": "4H-SiC", "host": "Ta", "guest": "Ta", "share": 0.1, "nitrogen": 0}, "what": "one cell of amorphous Ta₂O₅", "formula": "Ta28O70", "method": "Quenched from the melt with the learned potential PET-MAD, which also gave the vibrations, and relaxed with its cell in r²SCAN (our DFT code). The gap with vibrations is from one snapshot, so its difference from the gap at rest is noisy. A gap is at Γ. It passes over one filled level for every 20 anions, and up to as many empty ones that are spread over fewer than ten atoms. The optical permittivity is from r²SCAN in VASP.", "check_against_measurements": {"summary": "Barriers for holes were compared with 18 photoemission values from three groups, mostly of simple oxides on GaN. A change of insulator within one group's values was 0.63 eV off, against 1.03 eV for predicting no change, but among the metal oxides alone it was hardly better than predicting no change. Barriers for electrons failed the same check (1.6 eV off, no better than no change), and oxynitrides, the interface's own dipole and the other properties are unchecked.", "properties": {"barrier for holes": {"bar": "missed, with an error in a change of 0.63 eV, where 0.5 was allowed and predicting no change gives 1.03", "least_change_taken_as_resolved": "0.65 eV"}}, "failed": {"barrier for electrons": "an error in a change of 1.63 eV, against a bar of 0.50 and 1.60 for predicting no change"}}, "caveats": ["The hybrid's gaps of these glasses can miss those of real films by about 2 eV either way. Silica's is 9.9 eV against a measured 8.9 (Afanas'ev and Stesmans, 2000), and MgO's barriers on GaN are 2.3 eV for holes and 0.1 for electrons, against a measured 1.2 and 2.8 (Supardan and colleagues, 2019)."], "caution": "Some of these results are doubtful; see the notes after them.", "quench_ps": 14.1, "partly_crystallised": false, "density_g_cm3": 7.385, "optical_permittivity_zz": 4.296, "gap_ev": {"r2scan": 3.814, "hse06": 4.876, "dielectric_dependent_pbe0": 5.484, "dielectric_dependent_pbe0_with_vibrations": 5.412}, "cations": {"Ta": {"anions_around": 5.714, "median_bond_angstrom": 1.971}}, "largest_force_left_ev_angstrom": 0.045, "structure_from_learned_potential": {"lattice_angstrom": [[11.193, 0.0, 0.0], [0.0, 11.193, 0.0], [0.0, 0.0, 11.193]], "sites_fractional": [["O", 0.0288, 0.6247, 0.9122], ["Ta", 0.4754, 0.0366, 0.1142], ["Ta", 0.6185, 0.1802, 0.3631], ["Ta", 0.1859, 0.6927, 0.51], ["O", 0.0231, 0.961, 0.4461], ["O", 0.4436, 0.4331, 0.1732], ["O", 0.598, 0.2242, 0.5515], ["Ta", 0.5181, 0.3835, 0.6163], ["Ta", 0.2429, 0.3645, 0.4576], ["O", 0.4701, 0.0778, 0.7176], ["O", 0.7325, 0.6189, 0.9629], ["O", 0.9902, 0.7161, 0.1716], ["Ta", 0.9159, 0.3304, 0.4386], ["Ta", 0.4412, 0.1951, 0.8625], ["O", 0.3475, 0.8682, 0.8216], ["O", 0.8375, 0.4957, 0.4565], ["O", 0.7612, 0.7707, 0.1196], ["O", 0.7155, 0.0381, 0.4502], ["Ta", 0.5786, 0.4975, 0.2557], ["O", 0.6991, 0.7178, 0.5119], ["Ta", 0.6089, 0.7322, 0.0292], ["Ta", 0.1227, 0.0695, 0.5407], ["O", 0.7847, 0.225, 0.36], ["O", 0.6652, 0.8395, 0.8825], ["O", 0.7091, 0.2926, 0.0818], ["O", 0.5194, 0.8962, 0.5372], ["O", 0.1726, 0.9866, 0.6858], ["O", 0.0974, 0.6877, 0.6587], ["O", 0.2614, 0.1696, 0.7995], ["Ta", 0.5227, 0.6952, 0.5257], ["O", 0.1634, 0.2141, 0.1343], ["O", 0.2285, 0.4961, 0.0825], ["Ta", 0.0301, 0.8304, 0.2868], ["O", 0.6704, 0.4438, 0.6703], ["O", 0.3804, 0.9601, 0.2397], ["O", 0.4816, 0.0814, 0.4318], ["Ta", 0.7872, 0.9202, 0.8203], ["O", 0.2295, 0.3795, 0.642], ["O", 0.3609, 0.053, 0.9623], ["O", 0.4825, 0.6805, 0.9218], ["O", 0.8669, 0.5965, 0.6864], ["Ta", 0.1671, 0.5205, 0.9368], ["O", 0.6114, 0.2398, 0.8178], ["O", 0.2455, 0.3637, 0.2925], ["O", 0.3785, 0.3041, 0.9721], ["Ta", 0.0189, 0.7537, 0.7913], ["O", 0.9326, 0.2373, 0.0453], ["O", 0.9868, 0.7071, 0.4547], ["Ta", 0.8728, 0.6773, 0.04], ["O", 0.1511, 0.36, 0.9049], ["O", 0.3245, 0.7286, 0.6023], ["O", 0.2584, 0.9659, 0.4789], ["O", 0.9769, 0.1637, 0.4582], ["O", 0.0558, 0.1717, 0.6687], ["O", 0.4083, 0.3577, 0.4847], ["O", 0.3971, 0.1875, 0.1753], ["O", 0.5385, 0.7387, 0.6959], ["O", 0.537, 0.8843, 0.0749], ["Ta", 0.8584, 0.3724, 0.1353], ["O", 0.8075, 0.0601, 0.9147], ["O", 0.563, 0.5697, 0.4026], ["O", 0.9527, 0.3593, 0.2702], ["O", 0.565, 0.1273, 0.9866], ["O", 0.9133, 0.0967, 0.2226], ["Ta", 0.3977, 0.7178, 0.7818], ["Ta", 0.7221, 0.2083, 0.9388], ["Ta", 0.0434, 0.1134, 0.1002], ["O", 0.8968, 0.805, 0.9229], ["O", 0.7088, 0.9998, 0.6924], ["Ta", 0.1353, 0.2984, 0.7425], ["O", 0.4296, 0.7602, 0.3948], ["O", 0.2155, 0.1934, 0.4792], ["Ta", 0.3182, 0.3275, 0.1388], ["O", 0.179, 0.7786, 0.3631], ["Ta", 0.8725, 0.0452, 0.3752], ["O", 0.8697, 0.8838, 0.3164], ["Ta", 0.8339, 0.4184, 0.7185], ["O", 0.0821, 0.954, 0.1864], ["O", 0.2753, 0.5952, 0.8352], ["Ta", 0.8484, 0.6435, 0.5252], ["O", 0.5586, 0.6381, 0.1575], ["O", 0.0637, 0.3813, 0.4802], ["O", 0.5772, 0.332, 0.3236], ["O", 0.6026, 0.0854, 0.2223], ["O", 0.7402, 0.4763, 0.2163], ["O", 0.8094, 0.3373, 0.8621], ["O", 0.9211, 0.5031, 0.0598], ["O", 0.8454, 0.3067, 0.5981], ["O", 0.1294, 0.8465, 0.8606], ["O", 0.9041, 0.8503, 0.7072], ["Ta", 0.3971, 0.9292, 0.4028], ["Ta", 0.2285, 0.9994, 0.8466], ["Ta", 0.5774, 0.0493, 0.5967], ["O", 0.4694, 0.5479, 0.6059], ["O", 0.0057, 0.4109, 0.7387], ["O", 0.4317, 0.3287, 0.7415], ["O", 0.2255, 0.5453, 0.4621], ["O", 0.0997, 0.0519, 0.9506]]}, "structure_after_r2scan": {"lattice_angstrom": [[11.343, 0.077, 0.138], [0.077, 10.93, -0.135], [0.138, -0.135, 11.223]], "sites_fractional": [["O", 0.0381, 0.625, 0.9028], ["Ta", 0.4758, 0.0414, 0.1075], ["Ta", 0.6206, 0.1795, 0.3617], ["Ta", 0.225, 0.7074, 0.4981], ["O", 0.0105, 0.9611, 0.4488], ["O", 0.449, 0.4423, 0.1766], ["O", 0.5939, 0.2216, 0.559], ["Ta", 0.5194, 0.3755, 0.6408], ["Ta", 0.2505, 0.3637, 0.4738], ["O", 0.4681, 0.0692, 0.7171], ["O", 0.7385, 0.6098, 0.9602], ["O", 0.9896, 0.7181, 0.1524], ["Ta", 0.9245, 0.3465, 0.4412], ["Ta", 0.4306, 0.1954, 0.8656], ["O", 0.3365, 0.8468, 0.8481], ["O", 0.8479, 0.505, 0.4977], ["O", 0.7697, 0.781, 0.1019], ["O", 0.7154, 0.042, 0.447], ["Ta", 0.5792, 0.5015, 0.2631], ["O", 0.6881, 0.7155, 0.5309], ["Ta", 0.6174, 0.7299, 0.0316], ["Ta", 0.1191, 0.0658, 0.5392], ["O", 0.7837, 0.2339, 0.3635], ["O", 0.6678, 0.8382, 0.8808], ["O", 0.7232, 0.2833, 0.0728], ["O", 0.5178, 0.8879, 0.5208], ["O", 0.1959, 0.9872, 0.6737], ["O", 0.0953, 0.7012, 0.6136], ["O", 0.2595, 0.1638, 0.8066], ["Ta", 0.5116, 0.6964, 0.5424], ["O", 0.1755, 0.2171, 0.1404], ["O", 0.226, 0.4941, 0.0955], ["Ta", 0.0153, 0.8255, 0.2804], ["O", 0.6692, 0.4476, 0.6788], ["O", 0.3864, 0.953, 0.2336], ["O", 0.4804, 0.0807, 0.431], ["Ta", 0.7837, 0.9117, 0.8054], ["O", 0.2179, 0.3757, 0.6523], ["O", 0.3628, 0.0504, 0.9639], ["O", 0.4974, 0.6643, 0.9274], ["O", 0.8842, 0.5996, 0.7054], ["Ta", 0.1703, 0.5191, 0.948], ["O", 0.5948, 0.2521, 0.8097], ["O", 0.2603, 0.363, 0.3084], ["O", 0.3758, 0.308, 0.9801], ["Ta", 0.0134, 0.7325, 0.7641], ["O", 0.9555, 0.2423, 0.0432], ["O", 0.9274, 0.7286, 0.4177], ["Ta", 0.8785, 0.6769, 0.0223], ["O", 0.1486, 0.3577, 0.9116], ["O", 0.3391, 0.7358, 0.6244], ["O", 0.247, 0.9491, 0.4605], ["O", 0.9866, 0.1753, 0.4528], ["O", 0.0504, 0.1573, 0.6751], ["O", 0.4119, 0.3602, 0.5094], ["O", 0.4017, 0.1901, 0.1786], ["O", 0.5419, 0.7537, 0.7072], ["O", 0.5415, 0.8849, 0.0695], ["Ta", 0.865, 0.3684, 0.1328], ["O", 0.8036, 0.0635, 0.8894], ["O", 0.5529, 0.5763, 0.414], ["O", 0.9498, 0.3747, 0.273], ["O", 0.5622, 0.1312, 0.9793], ["O", 0.9256, 0.1206, 0.225], ["Ta", 0.409, 0.7017, 0.7934], ["Ta", 0.7136, 0.2117, 0.9219], ["Ta", 0.0572, 0.1144, 0.1068], ["O", 0.8962, 0.7998, 0.8952], ["O", 0.7017, 0.9859, 0.6794], ["Ta", 0.1281, 0.2891, 0.7518], ["O", 0.3912, 0.7502, 0.4119], ["O", 0.2181, 0.1877, 0.4851], ["Ta", 0.3205, 0.3361, 0.1493], ["O", 0.152, 0.7555, 0.3568], ["Ta", 0.875, 0.0602, 0.3735], ["O", 0.865, 0.9078, 0.2914], ["Ta", 0.8334, 0.4227, 0.7078], ["O", 0.0847, 0.9558, 0.1933], ["O", 0.2831, 0.5814, 0.8456], ["Ta", 0.8442, 0.6751, 0.5444], ["O", 0.571, 0.6486, 0.1693], ["O", 0.0721, 0.3941, 0.478], ["O", 0.5734, 0.3359, 0.3325], ["O", 0.6038, 0.0889, 0.2181], ["O", 0.7364, 0.4707, 0.2167], ["O", 0.8019, 0.3363, 0.8501], ["O", 0.9245, 0.5014, 0.0548], ["O", 0.848, 0.2982, 0.5952], ["O", 0.1128, 0.8472, 0.8189], ["O", 0.8876, 0.8232, 0.6745], ["Ta", 0.3945, 0.9292, 0.395], ["Ta", 0.2282, 0.9867, 0.8409], ["Ta", 0.5737, 0.0445, 0.593], ["O", 0.47, 0.5519, 0.6389], ["O", 0.9996, 0.3976, 0.7473], ["O", 0.41, 0.3323, 0.7522], ["O", 0.251, 0.5473, 0.4743], ["O", 0.1084, 0.0393, 0.9555]]}, "notes_on_the_results": {"known_limit": "Against 12 measured cases on GaN and SiC, ten of this method's conduction edges were within about 0.8 eV, as often high as low. MgO's was about 3 eV too low, and that of an oxide of Al and Ti 1.5 eV too high. So a change in the barrier for electrons between insulators was no better than predicting none. "}, "run_times": ["r²SCAN and HSE06 on the channel's crystal in our DFT code (8 atoms): 8 s on 16 vCPUs (Intel Xeon).", "melt, quench and vibrations of the glass with PET-MAD, 6 runs (98 atoms): 900 to 1,981 s each on 4 vCPUs (AMD EPYC, Intel Xeon).", "r²SCAN relaxation of the glass in our DFT code, 6 runs (98 atoms): 135 to 507 s each on 16 vCPUs (AMD EPYC, Intel Xeon).", "levels of the glass in our DFT code, once with HSE06 and twice with dielectric-dependent PBE0, 6 runs (98 atoms): 205 to 414 s each on 16 vCPUs (AMD EPYC).", "melt and quench of the insulator on the channel with PET-MAD, 10 runs (271 atoms): 639 to 1,954 s each on 16 vCPUs (AMD EPYC, Intel Xeon).", "r²SCAN relaxation of the stack in our DFT code, 10 runs (367 atoms): 179 to 504 s each on 16 vCPUs (AMD EPYC, Intel Xeon)."]}